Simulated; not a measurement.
{"formula": "Ca5PtAg4", "space_group": "P4/mmm", "property": "orbital make-up of the electronic states", "method": {"name": "r²SCAN, with Löwdin's projections of the states", "program": "our DFT code", "known_error": "In our tests on 61 crystals, our DFT code and VASP agreed within 0.05 eV on a centre and 1 point on a share nine times in ten, but another choice of orbitals often changes a share by 10 to 60% of itself, and typically moves a centre by 0.1 eV, or by 0.3 for an early metal's d and 0.7 for a metal's p."}, "notes": ["Our DFT code projects the states on free atoms' orbitals, made orthogonal by Löwdin's method, and our own script averages over energy, so counts and shares are approximate.", "A shell's centre is the mean energy of the middle 80% of its filled states, over all its element's atoms, and its marks are the means around their 10% and 90% points. Its count includes its share of the bonds, so a formally empty shell has one too.", "Energies are from the Fermi level, and states are counted down to −12 eV. A shell may have gaps between its marks, so its centre is a mean and needn't be a level. Weight in a distant band can pull a mark far out, and the centre too.", "Densities of states are of both spins, and are converged to about 5%, except beside narrow peaks and in dips. Those at the Fermi level are averaged over about 0.1 eV, so beside a steep edge they take in its tail.", "The empty d shell of Ca is projected on for the shares, and not for the counts.", "The d shell of Ca is wide enough to take in part of the neighbours' states, so its weight at the Fermi level can be too high.", "These states are calculated without spin–orbit coupling, which would split Pt 5d."], "caution": "Some of these results are doubtful; see the notes after them.", "values": {"filled_shells": {"Pt 5d": {"electrons_per_atom": 9.5, "centre_eV": -2.85, "lower_mark_eV": -3.6, "upper_mark_eV": -2.1}, "Ag 4d": {"electrons_per_atom": 9.9, "centre_eV": -5.09, "lower_mark_eV": -5.4, "upper_mark_eV": -4.7}}, "states_at_the_fermi_level_per_eV_per_atom": 0.63, "mean_states_per_eV_per_atom_in_ranges_from_the_fermi_level": {"−1.5 to 0 eV": 0.32, "−0.3 to 0 eV": 0.51, "0 to 0.3 eV": 0.67, "0 to 1.5 eV": 0.59}, "shares_at_the_fermi_level_percent": {"Ca 3d": 55, "Ag 4d": 2, "Pt 5d": 2, "the rest": 42}, "states_at_the_fermi_level_per_eV_per_atom_of_its_element": {"Ca 3d": 0.69, "Pt 5d": 0.1, "Ag 4d": 0.028}}, "structure": {"cell": {"a": 3.625, "c": 18.282}, "sites": [["Ca", "1a", 0, 0, 0], ["Ca", "2g", 0, 0, 0.2045], ["Ca", "2g", 0, 0, 0.411], ["Pt", "1d", 0.5, 0.5, 0.5], ["Ag", "2h", 0.5, 0.5, 0.1021], ["Ag", "2h", 0.5, 0.5, 0.3071]], "relaxed_in": "r²SCAN", "starting_structure": "a calculated one from the Alexandria database"}, "ground_state": {"method": "r²SCAN", "program": "our DFT code", "energy_above_hull_meV_per_atom": 36, "magnetic_order": "none"}, "notes_on_the_results": {"notes": ["Within 1.5 eV of the Fermi level the density of states, per eV and atom and averaged over about 0.1 eV, is highest (0.71) at +0.30 eV. Within 1.5 eV of the Fermi level it is lowest (0.22) at −0.90 eV.", "The rest of the states lies in shells that aren't named, such as most elements' outer s, or in no orbital, as between the atoms. At the Fermi level it is so large that the named shells are a poor description. Most metals' empty p shells aren't projected on, so their neighbours' counts and shares take in part of that weight."]}, "run_times": {"this_property": ["Our DFT code, r²SCAN single point with density of states, 2 runs (10 atoms, 300 k-points, 1,296-point k-mesh for the density of states): 20 to 25 s each on 16 vCPUs (AMD EPYC).", "Of these, the runs added for the analysis of the shells (methods run: r²SCAN) used 5.3 vCPU-minutes.", "Of these, the runs added for the analysis of the Fermi level (methods run: r²SCAN) used 6.7 vCPU-minutes.", "A calculation may also rest on runs that weren't added for it."]}}